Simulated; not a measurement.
{"formula": "Bi3O2(AsO4)2", "space_group": "P-1", "property": "refractive index and optical absorption", "method": {"name": "r²SCAN by independent particles, moved to HSE06's gap, without excitons, local fields, phonons or spin–orbit coupling", "program": "dft", "known_error": "We have no test on magnets, and in our tests on 54 other crystals with direct gaps over 1.2 eV, it missed the refractive index measured below the gap by 3% on average."}, "notes": ["The onsets share the error of HSE06's gap. We have no test on such magnets, and in our tests on 44 magnetic insulators of 3d metals HSE06 missed the measured gap by 0.7 eV on average.", "The remaining notes are on the crystal's structure and ground state.", "r²SCAN can choose the wrong magnetic order, or give one to a crystal that really has none."], "caution": "Some of these results are doubtful; see the notes after them.", "values": {"refractive_index_at_long_wavelengths": 2.58, "electronic_permittivity": 6.67, "refractive_index_at_589_nm": 1.93, "refractive_index_at_589_nm_by_polarisation": {"at 17° from b": 1.74, "at 43° from c": 1.93, "at 30° from a": 2.22}, "birefringence_at_long_wavelengths": 0.462, "birefringence_at_589_nm": 0.476, "abbe_number": null, "onset_of_direct_absorption_at_1_per_μm_eV": 1.0, "onset_above_band_gap_eV": 0.03, "onset_of_direct_absorption_at_10_per_μm_eV": 1.22, "direct_absorption_at_589_nm_per_μm": 17, "efficiency_of_an_ideal_solar_cell_0.5_μm_thick_by_direct_absorption_percent": 29.7}, "structure": {"cell": {"a": 6.956, "b": 7.224, "c": 9.451, "alpha": 111.63, "beta": 106.48, "gamma": 90.97}, "sites": [["Bi", "2i", 0.1997, 0.333, 0.4008], ["Bi", "2i", 0.2274, 0.1131, 0.9847], ["Bi", "2i", 0.2722, 0.7292, 0.1932], ["As", "2i", 0.237, 0.4647, 0.7938], ["As", "2i", 0.3111, 0.8663, 0.5999], ["O", "2i", 0.0601, 0.4785, 0.6328], ["O", "2i", 0.0977, 0.9432, 0.1076], ["O", "2i", 0.1155, 0.3435, 0.873], ["O", "2i", 0.1223, 0.8939, 0.6803], ["O", "2i", 0.2147, 0.385, 0.1884], ["O", "2i", 0.2626, 0.9273, 0.4372], ["O", "2i", 0.3546, 0.6827, 0.9477], ["O", "2i", 0.3819, 0.6335, 0.5418], ["O", "2i", 0.3963, 0.33, 0.7056], ["O", "2i", 0.4786, 0.0041, 0.2458]], "relaxed_in": "r²SCAN", "starting_structure": "a calculated one from the Alexandria database"}, "ground_state": {"method": "r²SCAN", "program": "dft", "energy_above_hull_meV_per_atom": 59, "magnetic_order": "antiferromagnetic"}, "notes_on_the_results": {"notes": ["Every transition is moved up by 0.66 eV, which makes the least direct gap 1.00 eV, as in HSE06. The band gap in HSE06 is 0.96 eV, and without phonons nothing is absorbed between the two.", "The transition across r²SCAN's least direct gap is weak: its Kane energy 2|p|²/m is 0.02 eV, as a mean over polarisations. No transition at that point up to 3.0 eV higher has a mean Kane energy of 1 eV.", "The polarisations' onsets lie close together: their spread, from where one reaches 1 per μm to where all do, is 0.05 eV.", "Up to 8 eV, the mean ε₂, smoothed by 0.1 eV, has peaks of 5.0 at 1.3 eV and 6.1 at 7.1 eV.", "Light of 589 nm lies above the direct gap, so the index there is the real part of a complex one, which we haven't tested and which can change fast with the wavelength. The mean index doesn't rise from 656 nm to 486, where it is 2.20 and 1.87, so it has no Abbe number.", "Sunlight (AM1.5G) offers 50.3 mA/cm² above the band gap of 0.96 eV, of which a film 500 nm thick on a mirror, with no reflection at its front, absorbs 47.9. With only the radiative loss of a perfect absorber with that gap, a film's efficiency would be 29.7%. That is as uncertain as the absorption near the edge.", "The shift exceeds the gap that it corrects, so the strength of the absorption near the edge is uncertain. Where that absorption is strong, the index is uncertain too, even at long wavelengths. In a magnet one shift for all transitions is crude, and those within an ion's own shell, which colour many such crystals, are missing. Local fields, which are strong in a molecule or a molecular ion, would lower the index most along its bonds, and can halve the birefringence. If p, d or f levels of Bi form a band edge, spin–orbit coupling mixes them, which can brighten a weak or forbidden transition, though not one that parity forbids.", "The remaining notes are on the crystal's structure and ground state.", "The ground state's band edges weren't searched for again with spin–orbit coupling, so its gap with that may be too wide.", "In r²SCAN, a gap as narrow as this crystal's is often half the real one, or less.", "By the formula's charges, its Bi has a partly filled s shell, so in the real crystal those ions may split into two valences, and have no moments. In our tests the lowest forms of BaBiO₃, SrBiO₃ and BiO₂ had two Bi sites and no moments."]}, "run_times": {"this_property": ["HSE06 single point with band energies (60 atoms, 8 k-points, bands at 3 k-points, spin-polarised): 2.8 min on 32 vCPUs (Intel Xeon).", "r²SCAN single point with independent-particle optics (60 atoms, 60 k-points, 449 bands, k·p interpolation between the k-points, spin-polarised): 7.9 min on 16 vCPUs (Intel Xeon).", "r²SCAN single point with independent-particle optics (60 atoms, 60 k-points, 1 k-point for the optics, 68 empty bands, spin-polarised): 10 min on 16 vCPUs (Intel Xeon).", "Together these used 6.3 vCPU-hours."]}}